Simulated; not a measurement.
{"formula": "LiYF4", "space_group": "I4_1/a", "property": "relaxed structure and ground state", "method": {"name": "r²SCANh", "program": "dft", "in_general": "The crystal is relaxed with density functional theory in a plane-wave PAW code, using r²SCANh, a hybrid of r²SCAN with a tenth of exact exchange, with spin. DFT starts from a learned potential's guess (PET-MAD or PET-OMat) where that lies near the starting structure, and from the starting structure too where the guess goes far. A few collinear magnetic orders are tried wherever a moment survives, and the relaxation keeps the starting symmetry unless such an order lowers it. All this is at 0 K, for perfectly ordered crystals, without zero-point energy, spin–orbit coupling, a Hubbard U or long-range dispersion forces. Here r²SCAN relaxes each crystal first and searches its magnetic orders. r²SCANh then relaxes it again on a coarser k-mesh, and its energy is corrected to the usual mesh by the change that r²SCAN shows between the two. That leaves an error of about 2 meV per atom in an insulator, and up to 20 in a metal. Where both functionals give a crystal no moments and a gap of over 0.15 eV, and r²SCAN shows that the coarser mesh displaces its structure, that is corrected in the same way."}, "values": {"volume_Å3_per_atom": 11.83, "density_g_per_cm3": 4.02, "formation_energy_eV_per_atom": -4.101, "band_gap_eV": 10.02, "least_direct_gap_eV": 10.04, "magnetic_order": "none"}, "structure": {"origin_choice": 2, "cell": {"a": 5.148, "c": 10.71}, "sites": [["Li", "4a", 0, 0.25, 0.125], ["Y", "4b", 0, 0.25, 0.625], ["F", "16f", 0.1636, 0.0306, 0.794]], "relaxed_in": "r²SCANh", "starting_structure": "a measured one from the Crystallography Open Database", "before_relaxation": {"space_group": "I4_1/a", "origin_choice": 2, "cell": {"a": 5.164, "c": 10.741}, "sites": [["Li", "4a", 0, 0.25, 0.125], ["Y", "4b", 0, 0.25, 0.625], ["F", "16f", 0.1645, 0.0317, 0.7937]]}}, "measured": ["Measured at an unlisted temperature: a = 5.164 Å and c = 10.741 Å (Garcia and Ryan, Acta Crystallographica C, 1993; COD 2001129). The relaxed volume is 0.9% smaller. In the measured cell, the relaxed fractional coordinates put every atom within 0.01 Å of its measured place."], "notes_on_the_results": {"notes": ["Relaxed LiYF₄: space group I4_1/a, 12 atoms in the primitive cell, 11.83 Å³ per atom, 4.02 g/cm³", "Neighbours: Li has 4 F at 1.88 Å [LiF₄ tetrahedron, angles 102 to 125°]. Y has 8 F (4 at 2.24 and 4 at 2.29 Å) [YF₈ triangular dodecahedron]. F has 1 Li at 1.88 Å and 2 Y at 2.24 and 2.29 Å. The shortest Li–Y distance is 3.64 Å, Li–Li 3.71 Å and Y–Y 3.71 Å.", "Formation energy: −4.101 eV per atom, from bcc Li (space group Im-3m), hcp Y (space group P6_3/mmc, ferromagnetic in the lowest state that our search found in r²SCANh, unlike the real metal; the moments lower it by about 75 meV per atom) and F₂ molecules.", "Magnetism: no moments.", "r²SCAN had relaxed the crystal to 11.89 Å³ per atom.", "Band gap (r²SCANh): 10.02 eV, indirect, from the zone-boundary point k = (0, 0, 1) to Γ. The least direct gap is 10.04 eV, at Γ. On this structure r²SCAN's gap is 8.96 eV, and its least direct gap is 9.00 eV. Here k is in the reciprocal axes of the conventional cell."]}, "run_times": {"this_calculation": ["r²SCAN single point, 4 runs (12 atoms): from 2 s (3×3×3 k-mesh) to 12 s (75 k-points, spin-polarised) on 4 vCPUs (AMD EPYC), summing to 23 s.", "r²SCAN relaxation (12 atoms, 75 k-points, 4 steps): 10 s on 4 vCPUs (AMD EPYC).", "r²SCANh relaxation (12 atoms, 3×3×3 k-mesh, 4 steps): 21 s on 16 vCPUs (AMD EPYC).", "r²SCAN single point with band energies, 2 runs (12 atoms, 75 k-points): 2 s (bands at 6 k-points) and 6 s (bands at 81 k-points) on 4 vCPUs (AMD EPYC).", "r²SCANh single point with band energies (12 atoms, 32 k-points, bands at 2 k-points): 21 s on 16 vCPUs (AMD EPYC).", "Together these used 14 vCPU-minutes."]}}